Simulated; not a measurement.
{"formula": "KTh2(PO4)3", "space_group": "C2/c", "property": "orbital make-up of the electronic states", "method": {"name": "r²SCAN, with Löwdin's projections of the states", "program": "our DFT code", "known_error": "In our tests on 61 crystals, our DFT code and VASP agreed within 0.05 eV on a centre and 1 point on a share nine times in ten, but another choice of orbitals often changes a share by 10 to 60% of itself, and typically moves a centre by 0.1 eV, or by 0.3 for an early metal's d and 0.7 for a metal's p."}, "notes": ["Our DFT code projects the states on free atoms' orbitals, made orthogonal by Löwdin's method, and our own script averages over energy, so counts and shares are approximate.", "A shell's centre is the mean energy of the middle 80% of its filled states, over all its element's atoms, and its marks are the means around their 10% and 90% points. Its count includes its share of the bonds, so a formally empty shell has one too.", "What a shell has below the lowest energy that is counted, as in the 2s bands of N, O and F, is left out, so its count can be short.", "Energies are from the valence-band top, and states are counted down to −12 eV, or −17 for K 3p. A shell may have gaps between its marks, so its centre is a mean and needn't be a level. Weight in a distant band can pull a mark far out, and the centre too.", "The shares of the highest filled and the lowest empty state are means over any states that are degenerate with them. Those within 0.3 eV can differ, since a flatter band nearby can outweigh that state.", "In reality the 5f states of Th are much changed by spin–orbit coupling and by correlation, which are left out, so their figures are only a rough guide.", "The rest of the states lies in shells that aren't named, such as most elements' outer s, or in no orbital, as between the atoms. Most metals' empty p shells aren't projected on, so their neighbours' counts and shares take in part of that weight.", "The d shell of Th is wide enough to take in part of the neighbours' states, so its weight in the filled states can be too high.", "The f shell of Th is empty in the free atom, so its count is mixed in from other states, and its weight in the filled states depends much on the projection.", "r²SCAN puts the empty f levels of Th too low, so their share of the lowest empty states can be too high.", "These states are calculated without spin–orbit coupling, which would split Th 5f and Th 6d.", "The remaining notes are on the crystal's structure and ground state.", "The gap in r²SCAN is typically 20 to 30% too narrow, by our tests."], "values": {"filled_shells": {"K 3p": {"electrons_per_atom": 6.0, "centre_eV": -10.87, "lower_mark_eV": -10.9, "upper_mark_eV": -10.8}, "Th 6d": {"electrons_per_atom": 1.3, "centre_eV": -3.76, "lower_mark_eV": -6.4, "upper_mark_eV": -1.2}, "Th 5f": {"electrons_per_atom": 0.5, "centre_eV": -2.42, "lower_mark_eV": -5.5, "upper_mark_eV": -0.6}, "P 3p": {"electrons_per_atom": 1.0, "centre_eV": -4.89, "lower_mark_eV": -5.6, "upper_mark_eV": -3.0}, "O 2p": {"electrons_per_atom": 4.9, "centre_eV": -2.56, "lower_mark_eV": -5.7, "upper_mark_eV": -0.5}}, "shares_within_0.3_eV_of_the_valence_band_top_percent": {"O 2p": 96, "Th 5f": 1, "Th 6d": 1, "the rest": 2}, "shares_within_0.3_eV_of_the_conduction_band_bottom_percent": {"Th 5f": 93, "Th 6d": 3, "O 2p": 2, "the rest": 2}, "shares_of_the_highest_filled_state_percent": {"O 2p": 97, "Th 5f": 1, "Th 6d": 1, "the rest": 1}, "shares_of_the_lowest_empty_state_percent": {"Th 5f": 94, "Th 6d": 3, "O 2p": 1, "P 3p": 1, "the rest": 2}}, "structure": {"cell": {"a": 17.691, "b": 6.862, "c": 8.155, "beta": 101.89}, "sites": [["K", "4e", 0, 0.0993, 0.25], ["Th", "8f", 0.1538, 0.4071, 0.0341], ["P", "4e", 0, 0.5995, 0.25], ["P", "8f", 0.1903, 0.0882, 0.6847], ["O", "8f", 0.0256, 0.2787, 0.9093], ["O", "8f", 0.0714, 0.4697, 0.2457], ["O", "8f", 0.1419, 0.0967, 0.1569], ["O", "8f", 0.154, 0.2534, 0.5713], ["O", "8f", 0.2027, 0.151, 0.8723], ["O", "8f", 0.2249, 0.4523, 0.3296]], "relaxed_in": "r²SCAN", "starting_structure": "a measured one from the Crystallography Open Database"}, "ground_state": {"method": "r²SCAN", "program": "our DFT code", "energy_above_hull_meV_per_atom": 0, "magnetic_order": "none"}, "notes_on_the_results": {"notes": ["The highest energy at which K 3p holds most of the states is −10.81 eV, and the next band begins 2.70 eV above that."]}, "run_times": {"this_property": ["Our DFT code, r²SCAN single point with density of states (36 atoms, 4×4×4 k-mesh, 567-point k-mesh for the density of states): 98 s on 16 vCPUs (AMD EPYC)."]}}